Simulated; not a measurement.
{"formula": "K6PaO6", "space_group": "R-3", "property": "band gap", "method": {"name": "HSE06, without phonons or spin–orbit coupling", "program": "dft", "known_error": "We have no test on such magnets, and in our tests on 44 magnetic insulators of 3d metals HSE06 missed the measured gap by 0.7 eV on average."}, "notes": ["The least direct gap is taken within one spin.", "Spin–orbit coupling, which is left out, may narrow this gap, as it does those of UO₃'s forms by 0.4 to 1.0 eV (Wei et al., 2025).", "Without it, HSE06's gaps for four of those are 0.3 to 1.3 eV wider than the measured ones.", "HSE06's band edges were sought on its k-mesh, at points where the ground state's bands lie at or near their edges, and where its own levels pointed to a narrower gap. So a place that symmetry doesn't fix is usually taken from those bands, and is only rough.", "HSE06 with spin–orbit coupling isn't set up here for magnets.", "Coordinates of k are in the reciprocal axes of the conventional cell.", "The remaining notes are on the crystal's structure and ground state.", "Few compounds of Pa have been made, so a missing competing phase is likelier than usual.", "The ground state's two gaps alone don't show whether spin–orbit coupling has inverted the bands.", "r²SCAN can choose the wrong magnetic order, or give one to a crystal that really has none."], "caution": "The crystal's structure or ground state is in some doubt; see the notes after the results.", "structure": {"cell": {"a": 10.199, "c": 8.385}, "sites": [["K", "18f", 0.0463, 0.2603, 0.6624], ["Pa", "3a", 0, 0, 0], ["O", "18f", 0.037, 0.1867, 0.1551]], "relaxed_in": "r²SCAN", "starting_structure": "a guess, made by putting other elements into another crystal's structure, and relaxing or resizing it with learned potentials"}, "values": {"band_gap_eV": 0.76, "gap_type": "indirect, but nearly direct", "valence_top_at": "zone-boundary point k = (0.5, 0.5, 0)", "conduction_bottom_at": "near k = (0, 0, 0.43)", "least_direct_gap_eV": 0.77, "least_direct_gap_at": "near k = (0.12, −0.04, 0.54)", "band_gap_with_spin_orbit_eV": null, "sizes_of_the_largest_moments_within_atomic_spheres_μB": {"O": 0.15}}, "ground_state": {"method": "r²SCAN", "program": "dft", "energy_above_hull_meV_per_atom": 23, "band_gap_eV": 0.14, "band_gap_with_spin_orbit_eV": 0.11, "magnetic_order": "ferromagnetic", "kind_of_order_is_decided_in_this_method": false}, "notes_on_the_results": {"notes": ["Both edges belong to the minority spin.", "The remaining notes are on the crystal's structure and ground state.", "The magnetic order is undecided, since a rougher run with opposed spins, which are slight within the atomic spheres, ended near or below parallel spins and wasn't followed up."]}, "run_times": {"this_property": ["HSE06 single point with band energies, 2 runs (13 atoms, 28 k-points, spin-polarised): 88 s (bands at 3 k-points) and 3.5 min (bands at 14 k-points) on 16 vCPUs (AMD EPYC).", "PBEsol+U single point (13 atoms, 3×3×3 k-mesh, spin-polarised): 14 s on 4 vCPUs (Intel Xeon).", "HSE06 single point (13 atoms, 28 k-points, spin-polarised): 50 s on 16 vCPUs (AMD EPYC).", "Together these used 94 vCPU-minutes."]}}